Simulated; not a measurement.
{"formula": "CrNb2O6", "space_group": "C2/m", "property": "band gap", "method": {"name": "HSE06, without phonons or spin–orbit coupling", "program": "dft", "known_error": "In our tests on 44 magnetic insulators of 3d metals, HSE06 missed the measured gap, mostly an edge of absorption, by 0.7 eV on average, and was usually too wide."}, "notes": ["Whether the gap is direct is judged in the zone of the magnetic cell, which is twice as large as the crystal's primitive cell and folds its bands.", "The remaining notes are on the crystal's structure and ground state.", "r²SCAN+U can choose the wrong magnetic order, or give one to a crystal that really has none."], "caution": "The crystal's structure or ground state is in some doubt; see the notes after the results.", "structure": {"cell": {"a": 9.849, "b": 3.775, "c": 6.649, "beta": 114.81}, "sites": [["Cr", "2a", 0, 0, 0], ["Nb", "4i", 0.1835, 0, 0.6461], ["O", "4i", 0.0163, 0, 0.709], ["O", "4i", 0.3026, 0, 0.4301], ["O", "4i", 0.3483, 0, 0.9044]], "relaxed_in": "r²SCAN+U (U = 1 eV on Cr)", "starting_structure": "a calculated one from the Alexandria database"}, "values": {"band_gap_eV": 2.4, "gap_type": "direct", "least_direct_gap_eV": 2.4, "sizes_of_the_largest_moments_within_atomic_spheres_μB": {"Cr": 3.12}}, "ground_state": {"method": "r²SCAN+U", "program": "dft", "energy_above_hull_meV_per_atom": 60, "band_gap_eV": 1.32, "magnetic_order": "antiferromagnetic"}, "notes_on_the_results": {"notes": ["The remaining notes are on the crystal's structure and ground state.", "Another structure of this formula, one built by analogy with a form of CrTa₂O₆, in space group P4_2/mnm, lies 56 meV per atom below the crystal."]}, "run_times": {"this_property": ["HSE06 single point with band energies (18 atoms, 54 k-points, bands at 10 k-points, spin-polarised): 34 s on 16 vCPUs (AMD EPYC)."]}}